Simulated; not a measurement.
{"material": "amorphous Si₆₀Y₂₃Zr₁₇ oxynitride with 29% N", "family": "silicate glasses and oxynitrides", "design": {"base": "Si", "second": "Y", "second_percent": 23, "third": "Zr", "third_percent": 17, "fourth": null, "fourth_percent": 0, "nitrogen": 29}, "nominal_atomic_percent": {"N": 18.04, "O": 44.17, "Si": 22.67, "Y": 8.69, "Zr": 6.42}, "method": "One cell of this glass, which learned potentials quenched from the melt and DFT then relaxed. One cell's values scatter about the glass's. Springs kept the hot anions from pairing. So fast a quench leaves more disorder than a real glass has, and the composition may really crystallise or unmix. VASP then calculated the cells in r²SCAN+rVV10 at one k-point, without spin. A cell counts as relaxed if no force is over 0.15 eV/Å. A learned potential proposes how the ions follow a strain or a field, and directions in which it slides are pinned. That can leave one cell's modulus a fifth too high. The moduli are Voigt's averages, an upper bound. Neighbours are counted within 1.32 times the cation's usual distance to its three nearest anions, and their means are over the cations. The mean bond length averages each kind of bond's median. The formation energy is from the elements' crystals and molecules, whose runs had their own cutoff and k-meshes, with no correction. The electrons' responses are plain r²SCAN's. The spectrum is of independent electrons on a finer mesh, with the empty bands raised by HSE06's shift. Tauc's line is fitted where α is 30,000 to 200,000 per cm, and no gap is given where it ends well below the cells' lowest transitions. The index is at 633 nm, from ε∞ in a finite field, with that spectrum's dispersion.", "check_against_measurements": {"summary": "Against measurements on dense films and bulk glasses of oxides and oxynitrides, this method's mean error, and its root-mean-square error in a change, were: density 1% low and 5% (45 cases); Young's modulus 18% low and 21% (29 cases); index 1% high and 3% (34 cases); dielectric constant κ 3% low and 37% (76 cases); Tauc gap 13% low and 23% (31 cases, and 1 with no value). Over amorphous materials of all sorts, they were 1% high and 2% for 50 bond lengths, and 1% high and 13% for 53 coordination numbers. No formation energy or thermal conductivity was compared.", "properties": {"density": {"bar": "met", "least_change_taken_as_resolved": "12%"}, "Young's modulus": {"bar": "missed, with an error in a change of 21% (23% among films), against a bar of 11% and 64% for predicting no change", "least_change_taken_as_resolved": "26%"}, "refractive index": {"bar": "missed, with an error in a change of 4.1% among films, against a bar of 3.5% and 19% for predicting no change", "least_change_taken_as_resolved": "7%"}, "dielectric constant κ": {"bar": "missed, with an error in a change of 37% (45% among films), against a bar of 15% and 90% for predicting no change", "least_change_taken_as_resolved": "57%"}, "Tauc gap": {"bar": "missed, with an error in a change of 23%, against a bar of 9% and 39% for predicting no change", "least_change_taken_as_resolved": "26%"}, "mean bond length": {"bar": "missed, with an error in a change of 2.7% among films, against a bar of 2% and 22% for predicting no change", "least_change_taken_as_resolved": "4%"}, "mean coordination number": {"bar": "missed, with an error in a change of 13% (15% among films), against a bar of 10% and 69% for predicting no change", "least_change_taken_as_resolved": "17%"}}}, "atoms_in_the_cell": {"N": 17, "O": 44, "Si": 22, "Y": 9, "Zr": 6}, "density_g_per_cm3": 3.975, "youngs_modulus_gpa": 123.852, "mean_coordination": 5.0, "mean_bond_length_angstrom": 1.993, "formation_energy_ev_per_atom": -2.732, "static_dielectric_constant": 12.268, "refractive_index": 1.937, "tauc_gap_ev": 4.522, "bulk_modulus_gpa": 106.81, "shear_modulus_gpa": 47.39, "electronic_dielectric_constant": 3.641, "hse06_gap_between_levels_at_gamma_ev": 3.974, "failures": [], "structure_from_the_learned_potential": {"cubic_cell_side_angstrom": 10.676, "positions_angstrom": {"N": [[9.747, 0.094, 6.702], [3.254, 0.62, 10.07], [5.37, 1.488, 3.986], [5.485, 6.175, 3.996], [6.333, 3.708, 2.328], [2.921, 8.712, 0.065], [0.097, 0.958, 3.737], [2.872, 6.745, 3.519], [2.1, 2.084, 7.872], [6.515, 3.579, 6.91], [7.775, 4.589, 4.599], [8.393, 8.705, 8.215], [10.385, 1.717, 0.97], [8.115, 8.799, 0.344], [7.607, 0.919, 0.215], [3.701, 3.731, 2.904], [9.951, 2.16, 8.787]], "O": [[6.828, 10.252, 2.391], [4.0, 2.992, 5.818], [0.656, 4.272, 7.87], [8.618, 4.971, 2.02], [6.418, 5.682, 8.736], [7.638, 1.28, 8.037], [8.065, 7.106, 3.725], [6.917, 6.592, 6.23], [9.426, 8.156, 5.804], [5.553, 2.276, 9.174], [1.803, 6.664, 9.246], [7.319, 9.776, 5.865], [8.914, 2.51, 6.109], [2.868, 6.183, 0.931], [0.31, 5.56, 5.49], [10.592, 6.45, 1.175], [3.989, 7.454, 5.968], [3.682, 3.972, 8.111], [1.518, 2.839, 5.598], [0.638, 9.302, 1.973], [10.63, 8.425, 9.75], [8.889, 4.897, 7.033], [2.733, 5.031, 6.141], [0.093, 7.324, 3.702], [0.355, 3.621, 2.668], [8.723, 6.122, 9.951], [10.348, 6.64, 7.83], [5.5, 1.087, 6.739], [4.923, 4.372, 0.024], [4.934, 1.802, 1.377], [6.28, 6.373, 0.753], [8.684, 2.484, 3.074], [4.752, 8.873, 4.027], [1.47, 3.312, 10.113], [2.392, 0.263, 2.373], [5.436, 9.81, 0.36], [9.786, 10.65, 9.879], [1.466, 9.516, 4.538], [9.141, 9.419, 3.5], [1.382, 8.586, 7.408], [4.628, 9.405, 8.518], [4.363, 6.679, 9.492], [8.473, 3.213, 10.601], [3.486, 0.304, 5.608]], "Si": [[9.133, 1.482, 7.431], [0.762, 7.683, 8.555], [9.375, 8.023, 4.162], [7.935, 3.826, 6.115], [7.862, 3.933, 3.013], [10.33, 2.122, 2.613], [10.499, 5.244, 6.943], [0.809, 2.838, 8.666], [5.556, 5.76, 10.096], [1.087, 10.368, 3.195], [5.029, 2.671, 2.802], [8.72, 9.427, 6.67], [7.052, 6.169, 4.638], [4.54, 1.53, 5.451], [9.186, 1.542, 10.418], [7.056, 10.099, 0.785], [9.132, 9.178, 9.698], [4.084, 9.821, 9.978], [2.663, 3.422, 6.78], [4.285, 7.351, 4.325], [6.294, 2.137, 7.724], [3.004, 7.112, 10.249]], "Y": [[4.859, 5.291, 6.835], [1.866, 4.342, 4.131], [1.241, 0.666, 5.964], [1.587, 7.49, 5.495], [10.37, 4.245, 0.607], [5.069, 9.47, 6.466], [1.296, 10.59, 0.236], [4.551, 10.443, 2.5], [8.024, 0.406, 4.056]], "Zr": [[1.393, 7.422, 2.047], [4.525, 5.359, 2.193], [3.445, 2.567, 9.645], [8.1, 6.632, 8.077], [6.554, 2.702, 0.317], [8.39, 6.812, 1.045]]}}, "structure_relaxed_by_dft": {"cubic_cell_side_angstrom": 10.669, "positions_angstrom": {"N": [[9.74, 0.082, 6.705], [3.248, 0.619, 10.061], [5.365, 1.492, 3.986], [5.487, 6.171, 3.999], [6.334, 3.702, 2.323], [2.926, 8.711, 0.082], [0.116, 0.971, 3.735], [2.884, 6.735, 3.515], [2.118, 2.093, 7.878], [6.518, 3.581, 6.908], [7.78, 4.591, 4.593], [8.374, 8.683, 8.212], [10.37, 1.712, 0.969], [8.112, 8.796, 0.357], [7.598, 0.917, 0.225], [3.698, 3.734, 2.886], [9.951, 2.164, 8.773]], "O": [[6.818, 10.237, 2.403], [3.984, 2.996, 5.808], [0.671, 4.275, 7.865], [8.622, 4.961, 2.016], [6.416, 5.666, 8.744], [7.636, 1.279, 8.036], [8.068, 7.107, 3.715], [6.927, 6.6, 6.231], [9.422, 8.141, 5.807], [5.544, 2.269, 9.166], [1.803, 6.667, 9.244], [7.312, 9.765, 5.863], [8.907, 2.493, 6.087], [2.852, 6.171, 0.931], [0.309, 5.555, 5.473], [10.587, 6.452, 1.169], [3.997, 7.449, 5.967], [3.689, 3.979, 8.107], [1.503, 2.843, 5.609], [0.622, 9.305, 1.959], [10.623, 8.434, 9.742], [8.896, 4.885, 7.026], [2.725, 5.049, 6.143], [0.103, 7.322, 3.7], [0.355, 3.626, 2.652], [8.727, 6.116, 9.954], [10.356, 6.638, 7.82], [5.486, 1.09, 6.741], [4.898, 4.361, 0.025], [4.939, 1.796, 1.376], [6.271, 6.355, 0.771], [8.682, 2.481, 3.073], [4.744, 8.875, 4.017], [1.462, 3.307, 10.118], [2.388, 0.256, 2.365], [5.43, 9.798, 0.364], [9.759, 10.65, 9.857], [1.455, 9.5, 4.53], [9.155, 9.432, 3.516], [1.393, 8.595, 7.402], [4.628, 9.381, 8.512], [4.362, 6.679, 9.492], [8.461, 3.21, 10.575], [3.479, 0.302, 5.606]], "Si": [[9.129, 1.476, 7.422], [0.766, 7.688, 8.55], [9.378, 8.023, 4.165], [7.937, 3.819, 6.103], [7.86, 3.93, 3.01], [10.327, 2.123, 2.61], [10.503, 5.242, 6.933], [0.815, 2.836, 8.66], [5.544, 5.751, 10.098], [1.079, 10.361, 3.189], [5.03, 2.674, 2.8], [8.711, 9.413, 6.676], [7.052, 6.17, 4.636], [4.532, 1.533, 5.446], [9.171, 1.537, 10.412], [7.049, 10.088, 0.795], [9.112, 9.171, 9.691], [4.08, 9.812, 9.97], [2.658, 3.435, 6.782], [4.29, 7.35, 4.319], [6.293, 2.138, 7.718], [3.003, 7.111, 10.252]], "Y": [[4.854, 5.318, 6.837], [1.847, 4.324, 4.12], [1.246, 0.651, 5.965], [1.596, 7.472, 5.503], [10.366, 4.261, 0.591], [5.075, 9.459, 6.461], [1.277, 10.588, 0.219], [4.539, 10.431, 2.481], [8.009, 0.411, 4.064]], "Zr": [[1.386, 7.429, 2.053], [4.507, 5.372, 2.196], [3.45, 2.577, 9.648], [8.096, 6.607, 8.074], [6.553, 2.694, 0.314], [8.386, 6.811, 1.063]]}}, "run_times": ["melt and quench on the learned potential PET-MAD-S 1.6 (with VASP's single points, to correct its pressure), 6 runs (98 to 103 atoms): 4,229 to 4,882 s each on 4 vCPUs (AMD EPYC).", "r²SCAN+rVV10 relaxation in VASP, 6 runs (98 to 103 atoms): 318 to 752 s each on 16 vCPUs (AMD EPYC, Intel Xeon).", "r²SCAN response to a field in VASP, 4 runs (98 to 103 atoms): 1,193 to 1,836 s each on 16 vCPUs (AMD EPYC).", "r²SCAN+rVV10 force constants in VASP, 4 runs (98 to 103 atoms): 366 to 775 s each on 16 vCPUs (AMD EPYC, Intel Xeon).", "r²SCAN+rVV10 elastic constants in VASP, 6 runs (98 to 103 atoms): 511 to 895 s each on 16 vCPUs (AMD EPYC, Intel Xeon).", "HSE06 levels in VASP, 4 runs (98 to 103 atoms): 114 to 324 s each on 16 vCPUs (AMD EPYC, Intel Xeon).", "r²SCAN optical spectrum in VASP, 4 runs (98 to 103 atoms): 349 to 440 s each on 16 vCPUs (AMD EPYC, Intel Xeon)."]}